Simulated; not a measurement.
{"formula": "Bi2Te3", "space_group": "R-3m", "property": "the optical frequencies, with the atoms that move in each", "method": {"name": "lattice dynamics at Γ, starting from the crystal as relaxed in BEEF-vdW", "program": "VASP 6.6.1", "run_in": "BEEF-vdW", "as_run": ["VASP calculated the vibrations at Γ from displacements in BEEF-vdW, for the relaxed crystal."], "in_general": "The harmonic frequencies at the zone centre of the primitive cell are calculated in the ground state's own method and magnetic order, for a metal or an insulator. They leave out the longitudinal shift, anharmonicity and the rest of the zone, so they can't show that a crystal is stable. Against 15 or more crystals' measurements, r²SCAN's and HSE06's highest frequency was typically 2 or 3% off, more if soft. Our DFT code gives the force constants, or VASP the forces on displaced atoms, from which our own scripts take them. The scripts impose the crystal's symmetry and the acoustic sum rule, and find the modes."}, "notes": ["VASP calculated the vibrations at Γ from displacements in BEEF-vdW, for the relaxed crystal."], "values": {"lowest_optical_vibration_at_Γ_in_cm⁻¹": 34, "highest_vibration_at_Γ_without_the_longitudinal_shift_in_cm⁻¹": 135}, "structure": {"cell": {"a": 4.481, "c": 33.05}, "sites": [["Bi", "6c", 0, 0, 0.3964], ["Te", "3a", 0, 0, 0], ["Te", "6c", 0, 0, 0.218]], "relaxed_in": "BEEF-vdW", "starting_structure": "a measured one from the Crystallography Open Database"}, "notes_on_the_results": {"notes": ["Optical vibrations at Γ in cm⁻¹, each with the element that has the largest share of its kinetic energy: 34 (×2, 71% Bi), 52 (53% Bi), 54 (×2, 58% Te), 95 (×2, 95% Te), 100 (×2, 71% Te), 102 (95% Te), 127 (57% Te), 135 (53% Te). In a polar crystal these are the transverse frequencies.", "Each element's frequency in cm⁻¹, if one of its atoms moved in every primitive cell, all in step, with the other atoms held, as a root mean square over sites and directions: Bi 69 and Te 85. The root mean square of all the frequencies at Γ, with the three acoustic ones as zero, is 79 cm⁻¹."]}, "run_times": {"this_calculation": ["VASP, BEEF-vdW forces in one displaced cell for Γ phonons, 10 runs (5 atoms): from 2.0 min (338 k-points) to 6.6 min (968 k-points) on 16 vCPUs, summing to 42 min."]}}